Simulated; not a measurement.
{"material": "Rh(111) on NiGe(011) (MnP structure)", "family": "metal films on ceramics with which they would react", "design": {"metal": "Rh(111)", "substrate": "NiGe(011)"}, "interface": "Rh(111) on NiGe(011) (MnP structure)", "metal_structure": "fcc", "model": "A clean film on a clean face, at 0 K. It is strained to a common cell with at least six of its atoms to a layer, and never to a smaller one or a multiple of that, even where the two lattices match, so it usually meets the face at many different sites. The work of adhesion is the work to part them, or twice the metal's surface energy if that is less. The contact angle follows from it by the Young–Dupré equation.", "method": "r²SCAN+rVV10 with PAW at 450 eV, in the DFT code. The learned potential PET-MAD searched for the face's reconstruction and the film's placing, and DFT relaxed the lowest that it found, with the ceramic's lower half held and the film's outer layers rigid. There is no dipole correction. Each material's crystal and surface energy, and an insulator's band edges, were calculated once beforehand, and aren't among this design's timed runs.", "check_against_measurements": {"summary": "This method failed its check. On 45 pairs that would react, changes in the work of adhesion were 1.3 J/m² from those of liquid drops, mostly read at second hand, where 0.45 was allowed and predicting none gives 0.94. Under half of the large changes had the right sign. The drops' works were divided by 0.78, for temperature. A real drop lies on the products of its reaction, while this film lies on the unreacted crystal. The angle was not scored, and the height and any barrier are unchecked.", "properties": {}}, "work_of_adhesion_J_per_m2": 3.31, "work_to_part_J_per_m2": 3.31, "work_to_part_before_sides_relax_J_per_m2": 3.9, "work_to_part_by_PET_MAD_J_per_m2": 2.71, "given_back_as_sides_relax_J_per_m2": {"film": 0.41, "ceramic": 0.18}, "contact_angle_degrees": 76, "metal_surface_energy_J_per_m2": 2.67, "ceramic_surface_energy_mean_of_both_faces_J_per_m2": 1.6, "first_layer_above_highest_ceramic_atom_angstrom": 1.82, "first_layer_to_nearest_ceramic_atom": {"Rh–Ge": {"least_angstrom": 2.29, "mean_angstrom": 2.58, "film_atoms": 12, "film_atoms_near_the_least": 9, "near_means_within_angstrom": 0.35}, "Rh–Ni": {"least_angstrom": 2.69, "mean_angstrom": 2.92, "film_atoms": 12, "film_atoms_near_the_least": 9, "near_means_within_angstrom": 0.35}}, "in_the_top_angstrom_of_a_cell_of_the_bare_face": "2 Ge and 2 Ni", "area_angstrom2": 71.3, "film_principal_strains": [-0.0106, -0.0338], "angle_as_laid_between_film_shortest_in_plane_bond_and_face_shortest_repeat_degrees": 0.0, "k_mesh": [5, 2, 1], "crystals": ["NiGe is indexed in Pnma, with a = 5.301 Å, b = 3.433 Å, c = 5.782 Å, as DFT relaxed it. It started from the Crystallography Open Database's entry 9008935, which PET-MAD relaxed first."], "structure_relaxed_by_PET_MAD": {"cell_angstrom": [[5.301, 0.0, 0.0], [0.0, 13.449, 0.0], [0.0, 0.0, 27.204]], "elements": ["Ge", "Ge", "Ge", "Ge", "Ni", "Ni", "Ni", "Ni", "Ni", "Ni", "Ni", "Ni", "Ge", "Ge", "Ge", "Ge", "Ge", "Ge", "Ge", "Ge", "Ni", "Ni", "Ni", "Ni", "Ni", "Ni", "Ni", "Ni", "Ge", "Ge", "Ge", "Ge", "Ge", "Ge", "Ge", "Ge", "Ni", "Ni", "Ni", "Ni", "Ni", "Ni", "Ni", "Ni", "Ge", "Ge", "Ge", "Ge", "Rh", "Rh", "Rh", "Rh", "Rh", "Rh", "Rh", "Rh", "Rh", "Rh", "Rh", "Rh", "Rh", "Rh", "Rh", "Rh", "Rh", "Rh", "Rh", "Rh", "Rh", "Rh", "Rh", "Rh", "Rh", "Rh", "Rh", "Rh", "Rh", "Rh", "Rh", "Rh", "Rh", "Rh", "Rh", "Rh", "Rh", "Rh", "Rh", "Rh", "Rh", "Rh", "Rh", "Rh", "Rh", "Rh", "Rh", "Rh"], "positions_angstrom": [[4.358, 6.198, 5.501], [4.358, 12.922, 5.501], [3.594, 2.836, 5.5], [3.594, 9.56, 5.5], [5.272, 1.479, 6.398], [5.272, 8.204, 6.398], [2.68, 4.841, 6.398], [2.68, 11.566, 6.398], [5.226, 4.187, 6.594], [5.226, 10.911, 6.594], [2.724, 0.824, 6.593], [2.724, 7.549, 6.593], [1.0, 6.178, 7.316], [1.0, 12.902, 7.316], [1.65, 2.815, 7.316], [1.65, 9.54, 7.316], [4.265, 1.02, 8.42], [4.265, 7.744, 8.42], [3.685, 4.382, 8.421], [3.685, 11.106, 8.421], [0.029, 2.991, 9.187], [0.029, 9.715, 9.187], [2.622, 6.353, 9.187], [2.622, 13.078, 9.187], [5.307, 5.802, 9.497], [5.284, 12.542, 9.529], [2.672, 2.452, 9.526], [2.658, 9.195, 9.52], [1.064, 1.04, 10.398], [1.017, 7.777, 10.308], [1.602, 4.391, 10.389], [1.572, 11.129, 10.446], [4.308, 2.756, 11.358], [4.257, 9.521, 11.335], [3.696, 6.076, 11.269], [3.693, 12.821, 11.383], [0.062, 4.765, 12.269], [-0.031, 11.412, 12.373], [2.664, 1.371, 12.267], [2.609, 8.124, 12.065], [-0.051, 0.796, 12.495], [-0.087, 7.396, 12.38], [2.785, 4.165, 12.442], [2.645, 10.808, 12.555], [1.041, 2.828, 13.169], [0.871, 9.323, 13.168], [1.829, 6.227, 13.089], [1.661, 12.864, 13.183], [3.975, 5.722, 14.499], [6.564, 5.711, 15.264], [5.26, 7.947, 15.086], [4.047, 10.221, 14.837], [7.963, 7.987, 14.864], [6.716, 10.284, 15.224], [5.305, 12.479, 15.046], [3.984, 14.719, 14.788], [8.076, 12.451, 15.223], [6.654, 14.705, 15.02], [5.234, 3.531, 15.172], [7.975, 3.52, 15.094], [3.967, 4.254, 17.35], [6.636, 4.222, 17.371], [5.286, 6.487, 17.35], [3.976, 8.727, 17.257], [7.979, 6.49, 17.271], [6.64, 8.714, 17.307], [5.302, 10.968, 17.293], [4.01, 13.228, 17.357], [7.991, 10.961, 17.386], [6.641, 13.206, 17.333], [5.305, 15.437, 17.29], [7.97, 15.435, 17.263], [3.987, 2.734, 19.517], [6.638, 2.734, 19.517], [5.312, 4.975, 19.517], [3.987, 7.216, 19.517], [7.963, 4.975, 19.517], [6.638, 7.216, 19.517], [5.312, 9.458, 19.517], [3.987, 11.7, 19.517], [7.963, 9.458, 19.517], [6.638, 11.7, 19.517], [5.312, 13.941, 19.517], [7.963, 13.941, 19.517], [3.987, 5.722, 21.704], [6.638, 5.722, 21.704], [5.312, 7.964, 21.704], [3.987, 10.205, 21.704], [7.963, 7.964, 21.704], [6.638, 10.205, 21.704], [5.312, 12.447, 21.704], [3.987, 14.688, 21.704], [7.963, 12.447, 21.704], [6.638, 14.688, 21.704], [5.312, 3.481, 21.704], [7.963, 3.481, 21.704]]}, "structure_relaxed_by_DFT": {"cell_angstrom": [[5.301, 0.0, 0.0], [0.0, 13.449, 0.0], [0.0, 0.0, 27.204]], "elements": ["Ge", "Ge", "Ge", "Ge", "Ni", "Ni", "Ni", "Ni", "Ni", "Ni", "Ni", "Ni", "Ge", "Ge", "Ge", "Ge", "Ge", "Ge", "Ge", "Ge", "Ni", "Ni", "Ni", "Ni", "Ni", "Ni", "Ni", "Ni", "Ge", "Ge", "Ge", "Ge", "Ge", "Ge", "Ge", "Ge", "Ni", "Ni", "Ni", "Ni", "Ni", "Ni", "Ni", "Ni", "Ge", "Ge", "Ge", "Ge", "Rh", "Rh", "Rh", "Rh", "Rh", "Rh", "Rh", "Rh", "Rh", "Rh", "Rh", "Rh", "Rh", "Rh", "Rh", "Rh", "Rh", "Rh", "Rh", "Rh", "Rh", "Rh", "Rh", "Rh", "Rh", "Rh", "Rh", "Rh", "Rh", "Rh", "Rh", "Rh", "Rh", "Rh", "Rh", "Rh", "Rh", "Rh", "Rh", "Rh", "Rh", "Rh", "Rh", "Rh", "Rh", "Rh", "Rh", "Rh"], "positions_angstrom": [[4.358, 6.198, 5.501], [4.358, 12.922, 5.501], [3.594, 2.836, 5.5], [3.594, 9.56, 5.5], [5.272, 1.479, 6.398], [5.272, 8.204, 6.398], [2.68, 4.841, 6.398], [2.68, 11.566, 6.398], [5.226, 4.187, 6.594], [5.226, 10.911, 6.594], [2.724, 0.824, 6.593], [2.724, 7.549, 6.593], [1.0, 6.178, 7.316], [1.0, 12.902, 7.316], [1.65, 2.815, 7.316], [1.65, 9.54, 7.316], [4.265, 1.02, 8.42], [4.265, 7.744, 8.42], [3.685, 4.382, 8.421], [3.685, 11.106, 8.421], [0.029, 2.991, 9.187], [0.029, 9.715, 9.187], [2.622, 6.353, 9.187], [2.622, 13.078, 9.187], [5.306, 5.784, 9.472], [5.29, 12.526, 9.503], [2.665, 2.416, 9.507], [2.664, 9.179, 9.517], [1.051, 1.013, 10.422], [1.004, 7.768, 10.284], [1.644, 4.382, 10.312], [1.575, 11.117, 10.44], [4.328, 2.662, 11.334], [4.285, 9.461, 11.345], [3.687, 6.022, 11.257], [3.705, 12.774, 11.389], [0.074, 4.7, 12.097], [-0.044, 11.344, 12.421], [2.657, 1.342, 12.279], [2.636, 8.034, 12.039], [-0.078, 0.746, 12.576], [-0.078, 7.345, 12.331], [2.793, 4.074, 12.362], [2.66, 10.738, 12.526], [1.015, 2.835, 13.138], [0.933, 9.237, 13.126], [1.789, 6.116, 13.024], [1.687, 12.805, 13.117], [4.031, 5.741, 14.259], [6.618, 5.768, 15.233], [5.251, 7.95, 15.016], [4.028, 10.25, 14.937], [7.978, 7.978, 14.813], [6.693, 10.288, 15.141], [5.305, 12.498, 14.95], [4.008, 14.748, 14.933], [8.05, 12.475, 15.157], [6.672, 14.733, 14.976], [5.279, 3.586, 15.13], [8.007, 3.564, 15.001], [3.979, 4.277, 17.285], [6.651, 4.255, 17.303], [5.3, 6.499, 17.285], [3.997, 8.734, 17.222], [7.988, 6.506, 17.26], [6.653, 8.735, 17.241], [5.325, 10.99, 17.24], [4.02, 13.251, 17.283], [8.002, 10.977, 17.304], [6.66, 13.225, 17.274], [5.323, 15.47, 17.245], [7.974, 15.469, 17.209], [4.002, 2.753, 19.461], [6.652, 2.753, 19.461], [5.327, 4.994, 19.461], [4.002, 7.236, 19.461], [7.978, 4.994, 19.461], [6.652, 7.236, 19.461], [5.327, 9.477, 19.461], [4.002, 11.719, 19.461], [7.978, 9.477, 19.461], [6.652, 11.719, 19.461], [5.327, 13.96, 19.461], [7.978, 13.96, 19.461], [4.002, 5.741, 21.648], [6.652, 5.741, 21.648], [5.327, 7.983, 21.648], [4.002, 10.224, 21.648], [7.978, 7.983, 21.648], [6.652, 10.224, 21.648], [5.327, 12.466, 21.648], [4.002, 14.707, 21.648], [7.978, 12.466, 21.648], [6.652, 14.707, 21.648], [5.327, 3.5, 21.648], [7.978, 3.5, 21.648]]}, "notes_on_the_results": {"warnings": ["The ceramic itself would cleave for less than the work of adhesion, at 3.20 J/m².", "By PET-MAD's energies of known phases, these two would react, by 0.22 eV an atom. This is their contact before any new phase has grown."]}, "run_times": ["search of a film's placings with PET-MAD (96 atoms): 73 s on 16 vCPUs (AMD EPYC).", "r²SCAN+rVV10 relaxation of a slab, 5 runs (48 to 96 atoms): 30 to 396 s each on 16 vCPUs (AMD EPYC, Intel Xeon)."]}